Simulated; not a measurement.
{"formula": "NdMnGeH", "space_group": "P4/nmm", "property": "surface energy and work function", "of": {"face": "(0 0 1)", "terminations": ["2 H, with Nd at 1.24 Å beneath it as cut", "Nd, with Ge at 1.20 Å beneath it as cut"]}, "method": {"name": "r²SCAN on a slab", "program": "our DFT code", "known_error": "In our r²SCAN tests on four faces of Fe and Ni, work functions were 0.25 to 1.0 eV too low, and Fe's mean surface energy matched measurement; other magnets' are untested."}, "notes": ["The slab was started in the crystal's magnetic order, and no other was tried at the face.", "The surface stress is rough: in our test on one face of a metal, it went from 0.8 to 1.9 N/m with the mesh and the thickness.", "The moments are sizes, for each element's outermost atoms, however deep those lie. Each is within a sphere whose radius is about 0.4 of its atom's shortest bond, so a change in that bond at the face changes the value by that alone.", "The cut breaks 23.8 Nd–H (2.39 Å) and 23.8 Nd–Nd (3.81 Å) bonds per nm², for the two new faces together.", "The slab's two sides differ, so its energy and stress are their means, and any pair of numbers is in the order of the terminations.", "The slab is bare and stoichiometric. A learned potential (PET-OMat) chose its cut and starting positions, from which r²SCAN relaxed it, with its middle held. A reconstruction may have been missed, and no other thickness was tried.", "The remaining notes are on the crystal's structure and ground state.", "Nd is calculated as trivalent, with its 4f electrons held in the core, so their moment and levels are left out. Its PAW file is pslibrary's, regenerated with an added f projector that was set by agreement with VASP.", "r²SCAN can give a metal moments that are too large, or that the real one lacks, and can choose the wrong order."], "caution": "The crystal's structure or ground state is in some doubt; see the notes after the results.", "structure": {"origin_choice": 2, "cell": {"a": 4.101, "c": 7.944}, "sites": [["Nd", "2c", 0.25, 0.25, 0.3443], ["Mn", "2a", 0.75, 0.25, 0], ["Ge", "2c", 0.25, 0.25, 0.8065], ["H", "2b", 0.75, 0.25, 0.5]], "relaxed_in": "r²SCAN", "starting_structure": "a calculated one from the Open Quantum Materials Database", "slab": {"atoms": 16, "thickness_A": 15.9, "surface_cell": {"a": 4.1, "b": 4.1, "gamma": 90.0}}}, "values": {"mean_surface_energy_J_per_m2": 1.55, "work_function_eV": [5.25, 2.58], "mean_tensile_surface_stress_averaged_over_directions_N_per_m": 0.4, "outer_atoms_move_out_from_slab_middle_A": [{"H": -0.18}, {"Nd": -0.21}], "moment_within_spheres_of_topmost_atoms_μB": [{"Mn": 3.62}, {"Mn": 3.71}], "their_moment_within_spheres_in_the_crystal_μB": [{"Mn": 3.73}, {"Mn": 3.73}]}, "ground_state": {"method": "r²SCAN", "program": "our DFT code", "energy_above_hull_meV_per_atom": 0, "magnetic_order_without_4f_moments": "antiferromagnetic"}, "notes_on_the_results": {"notes": ["Another cut of this face gives 1.28 J/m².", "The remaining notes are on the crystal's structure and ground state.", "The ground state's bands, in r²SCAN, touch or overlap only slightly, and that functional can close a real gap."]}, "run_times": {"this_property": ["The learned potential PET-OMat, first guess at the structure, which DFT may not use (8 atoms): 7 s on 4 vCPUs (AMD EPYC).", "The learned potential PET-OMat, screening and relaxations of candidate slabs, 3 runs (at most 96 atoms): from 20 s (1 face) to 4.1 min (12 faces) on 16 vCPUs, summing to 4.8 min.", "Our DFT code, r²SCAN relaxation in a fixed cell, 4 runs (spin-polarised, cell with vacuum): from 28 s (16 atoms, 81 k-points, 4 steps) to 2.2 min (24 atoms, 45 k-points, 5 steps) on 16 vCPUs (AMD EPYC), summing to 5.2 min.", "Our DFT code, r²SCAN single point, 7 runs (spin-polarised): from 18 s (8 atoms, 1,764 k-points) to 2.6 min (24 atoms, 98 k-points, cell with vacuum) on 16 vCPUs (AMD EPYC), summing to 8.5 min.", "Together these used 4.9 vCPU-hours.", "These runs were for 4 cuts of its faces together."]}}